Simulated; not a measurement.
{"formula": "SrLaMnSbO6", "space_group": "Pc", "property": "effective masses", "method": {"name": "r²SCAN+U without spin–orbit coupling or phonons, as the bare bands' conductivity masses, averaged over each edge's carriers at 300 K", "program": "The DFT code and BoltzTraP2 26.3.1"}, "notes": ["A carrier's mass is the harmonic mean over directions.", "The distance to the next band is the least at one k-point, among the states within 0.1 eV of the edge.", "The moments are held in their order, which a real crystal may have lost at 300 K. Another order, even of nearly the same energy, can halve or double a heavy mass.", "These masses can depend strongly on the U, and with the same U two codes differed by a quarter in one of our tests. Real carriers in such a crystal may hop as small polarons, which are left out.", "The remaining notes are on the crystal's structure and ground state.", "In our tests on oxides of divalent Mn or Ni, the gap in r²SCAN with a U was mostly too narrow, by up to 1.8 eV.", "r²SCAN+U can choose the wrong magnetic order, or give one to a crystal that really has none."], "caution": "Some of these results are doubtful; see the notes after them.", "structure": {"cell": {"a": 5.692, "b": 5.775, "c": 9.881, "beta": 125.2}, "sites": [["Sr", "2a", 0, 0.2154, 0], ["La", "2a", 0.4805, 0.295, 0.4988], ["Mn", "2a", 0.2421, 0.2454, 0.7503], ["Sb", "2a", 0.743, 0.2477, 0.2506], ["O", "2a", 0.0711, 0.054, 0.296], ["O", "2a", 0.4305, 0.4549, 0.212], ["O", "2a", 0.5061, 0.035, 0.7034], ["O", "2a", 0.5781, 0.2781, 0.0113], ["O", "2a", 0.8904, 0.2282, 0.4892], ["O", "2a", 0.9936, 0.4789, 0.7959]], "relaxed_in": "r²SCAN+U (U = 1.7 eV on Mn)", "starting_structure": "a calculated one from the Materials Project"}, "values": {"electron_mass_mₑ": 0.54, "electron_masses_by_direction_mₑ": {"along b": 0.48, "at 15° from the normal to the ab plane": 0.57, "at 15° from a": 0.59}, "electron_density_of_states_mass_mₑ": 0.53, "effective_density_of_conduction_states_at_300_K_per_cm3": 9.7e+18, "distance_to_the_next_conduction_band_of_its_spin_eV": 0.95, "hole_mass_mₑ": 4.6, "hole_masses_by_direction_mₑ": {"along b": 4.0, "at 9° from a": 4.1, "at 9° from the normal to the ab plane": 6.2}, "hole_density_of_states_mass_mₑ": 5.2, "effective_density_of_valence_states_at_300_K_per_cm3": 2.9e+20, "distance_to_the_next_valence_band_of_its_spin_eV": 0.0}, "ground_state": {"method": "r²SCAN+U", "program": "dft", "energy_above_hull_meV_per_atom": 0, "magnetic_order": "antiferromagnetic"}, "notes_on_the_results": {"notes": ["The magnetic cell is twice as large as the crystal's primitive cell. That folds the bands, so the next band can be the same one, brought from another wavevector."], "on_the_method": {"known_error": "We have no test on magnets or on bands as narrow as its holes', whose masses depend strongly on the functional and the U, and whose real carriers often hop as small polarons."}}, "run_times": {"this_property": ["r²SCAN+U single point with band energies, 7 runs (40 atoms, 75 k-points, spin-polarised): from 51 s (bands at 1 k-point) to 10 min (bands at 320 k-points) on 16 vCPUs (AMD EPYC), summing to 34 min.", "BoltzTraP2, band interpolation and Boltzmann transport (40 atoms, 10 bands, 399 irreducible k-points): 15 s on 4 vCPUs (Intel Xeon).", "Together these used 9.0 vCPU-hours."]}}